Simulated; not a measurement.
{"formula": "VSi2", "space_group": "I4/mmm", "property": "relaxed structure and formation energy", "method": {"name": "r²SCAN", "program": "dft", "known_error": "On alloys and other crystals with few anions or none in our tests, it missed measured formation enthalpies by 0.05 eV per atom and volumes by 1.5% on average. Its competing phases and elements may have used any of our builds. Put on one zero, their energies agreed within 0.13 meV per atom in nine of ten, but about one magnetic run in fifty ended in another state."}, "notes": ["A learned potential took the relaxation's first steps, and DFT finished it. No distortion of lower symmetry was looked for, except any that an order of spins or orbitals brings, so the crystal may be unstable against one.", "The hull is built from a list of measured and predicted phases of these elements, in the same method. Most of those were relaxed by a learned potential and then loosely by DFT, which in a few left the potential's cell as it was.", "In our tests the cohesive energies of 22 transition metals missed by 0.4 eV per atom on average, and a compound carries its elements' errors in proportion.", "The states at the Fermi level are averaged over about 0.1 eV.", "The formation energy is relative to bcc V and diamond Si."], "values": {"formation_energy_eV_per_atom": -0.391, "energy_above_hull_meV_per_atom": 74, "cohesive_energy_eV_per_atom": 5.06, "band_gap_eV": 0.0, "states_at_fermi_level_per_eV_per_atom": 0.38, "unenhanced_sommerfeld_coefficient_mJ_per_K2_per_mol_of_atoms": 0.89, "density_g_per_cm3": 4.72, "volume_Å3_per_atom": 12.55, "magnetic_order": "none", "dimensions_of_bonding": 3, "is_polar": false, "nearest_neighbours_Å": {"V–Si": 2.55}, "neighbours": {"V": "10 Si (8 at 2.55 and 2 at 2.60 Å) and 4 V at 3.12 Å", "Si": "5 V (4 at 2.55 and 1 at 2.60 Å) and 5 Si (1 at 2.55 and 4 at 2.57 Å)"}, "lowest_mixture_of_other_formulas": [{"formula": "V6Si5", "space_group": "Ibam", "share_of_atoms": 0.611, "formation_energy_eV_per_atom": -0.573, "structure_is_from": "the Materials Project"}, {"formula": "Si", "share_of_atoms": 0.389}], "energy_above_that_mixture_meV_per_atom": -41}, "measured": ["Measured on VSi2 (P6222): Sommerfeld coefficient 2.02 mJ/(K²·mol of atoms) (low-temperature specific heat).", "Measured on VSi2 (P6222): band gap 0 eV (a metal, no gap).", "Measured on VSi2 (C40, P6222): density 4.63 g/cm³.", "Measured on VSi2 (CrSi2 type, P6222): density 4.71 g/cm³ (X-ray).", "Measured on VSi2 (hexagonal, P6222): density 4.5 g/cm³.", "Measured on VSi2 (P6222): formation enthalpy -125.52 kJ/mol (298 K).", "Measured on VSi2 (P6422): formation enthalpy -112 kJ/mol (give or take 0.021, by high-temperature calorimetry).", "Measured on VSi2 (P6222): formation enthalpy -30 kcal/mol (298 K).", "Measured on VSi2 (P6422): volume 12.82 Å³/atom (diffraction)."], "structure": {"cell": {"a": 3.118, "c": 7.745}, "sites": [["V", "2a", 0, 0, 0], ["Si", "4e", 0, 0, 0.3354]], "relaxed_in": "r²SCAN", "before_relaxation": {"source": "a calculated one from the Alexandria database", "space_group": "I4/mmm", "cell": {"a": 3.141, "c": 7.806}, "sites": [["V", "2a", 0, 0, 0], ["Si", "4e", 0, 0, 0.3352]]}}, "notes_on_the_results": {"notes": ["The crystal lies 74 meV per atom above another structure of this formula, a measured one (COD 1532198) in space group P6_222. That structure has a formation energy of −0.464 eV per atom and 12.5 Å³ per atom, and is listed with 9 atoms in its primitive cell. On its own mesh of k-points, that structure's gap is zero in r²SCAN.", "The relaxed crystal is itself among the listed phases, one built by analogy with a form of CrSi₂.", "No lower state came from starting with parallel or opposed spins."]}, "run_times": {"relaxation_and_ground_state": ["The learned potential PET-OMat, first guess at the structure, which DFT may not use (3 atoms): 8 s on 4 vCPUs (AMD EPYC).", "r²SCAN single point, 9 runs: from 5 s (3 atoms, 200 k-points, spin-polarised) to 11 s (6 atoms, 512 k-points, spin-polarised, light settings) on 4 vCPUs (AMD EPYC), summing to 61 s.", "r²SCAN relaxation (3 atoms, 972 k-points, 5 steps): 7 s on 4 vCPUs (AMD EPYC).", "r²SCAN relaxation (3 atoms, 5,400 k-points, 5 steps): 8 s on 16 vCPUs (AMD EPYC).", "r²SCAN single point with band energies (3 atoms, 1,125 k-points, bands at 460 k-points): 8 s on 4 vCPUs (AMD EPYC).", "Together these used 7.7 vCPU-minutes."]}}